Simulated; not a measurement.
{"formula": "HoAsO4", "space_group": "I4_1/amd", "property": "point defect", "of": {"defect": "As on Ho's site"}, "method": {"name": "r²SCAN supercell at one k-point, searched from several starting structures in PBEsol, relaxed in VASP, given its energies by single points in our DFT code, corrected for its size, and set against HSE06's band edges", "program": "VASP 6.6.1 for the supercells' structures, with our DFT code for their energies, our DFT code for the band edges and the permittivity, and pydefect 0.10.1 for the correction", "known_error": "This sort of defect wasn't checked systematically, but donors' levels deeper than 0.1 eV were 0.4 eV from measured ones on average, and anion vacancies' 0.6 eV; formation energies were 0.5 eV off for Schottky and Frenkel pairs, nearly all in halides, and a like calculation of neutral oxygen vacancies was 0.8 eV off. All those tests but the oxygen vacancies' had VASP's energies for the supercells, and not our DFT code's. The cells weren't relaxed again in our DFT code, which would usually change the energies only slightly. A capture's relaxation and emission peak are more sensitive to that."}, "notes": ["Charges from +2 to 0 were calculated, in a supercell of 72 atoms whose images lie 9.9 Å apart. There, at one mean-value k-point, away from Γ, VASP relaxed twelve defect structures with PBEsol, and then, with r²SCAN, the best at each charge that the defect held. A relaxation stops, often at its first step in the second functional, once it is predicted to gain under 4 meV more in the first or 8 meV in the second, and that gain is counted. One that runs out of steps may have up to 50 meV left. The size correction (after Kumagai and Oba) uses a static permittivity of 8.8 to 10.1 by axis.", "Aligned by the mean electrostatic potential, HSE06's valence-band top lies 0.82 eV below r²SCAN's, and its conduction-band bottom 0.44 eV above r²SCAN's, whose gap is 4.81 eV with the supercell's settings. The 4f electrons of Ho are held in the core, so any band edge, level or trapping that they would bring is left out. Unless it is said below, a deep level stays put while those edges move, so its depth changes by that edge's shift.", "The remaining notes are on the crystal's structure and ground state.", "Ho is calculated as trivalent, with its 4f electrons held in the core, so their moment and levels are left out. Its PAW file is pslibrary's, regenerated with an added f projector that was set by agreement with VASP.", "The gap in r²SCAN is usually too narrow, but the 4f levels that are left out, above all Pr's and Tb's, can really lie inside a wide gap, and make the real one narrower still."], "caution": "Some of these results are doubtful; see the notes after them.", "values": {"host_band_gap_eV": 6.07, "stable_charges": [2, 1, 0], "further_charges_may_be_stable": true, "transition_levels": [{"charges": "+2/+1", "above_valence_band_eV": 0.71, "below_conduction_band_eV": 5.36}, {"charges": "+1/0", "above_valence_band_eV": 1.11, "below_conduction_band_eV": 4.96}], "formation_energy_with_fermi_level_at_valence_band_top_eV": {"+2": -0.31, "+1": 0.41, "0": 1.51}, "formation_energy_with_fermi_level_in_mid_gap_eV": 1.51, "growth_for_these_energies": {"favours_the_defect": "most", "chemical_potentials_from_elements_at_0_K_eV": {"As": -1.51, "Ho": -9.99}, "in_equilibrium_with": ["solid AsO₂ from the Materials Project"]}, "opposite_growth": {"chemical_potentials_from_elements_at_0_K_eV": {"As": -3.29, "Ho": -8.21}, "in_equilibrium_with": ["O₂ gas at 1000 K and 1 bar", "solid Ho₂O₃ from the Materials Project"], "adds_to_formation_energy_eV": 3.56}, "unpaired_electrons_outside_4f_shells": {"+2": 0, "+1": 1, "0": 0}, "capture_of_a_carrier": {"charge_before": 1, "captures": "electron", "zero_phonon_line_eV": 4.96, "relaxation_energy_eV": 0.78, "mean_phonon_energy_meV": 76, "huang_rhys_factor": 10.4, "classical_barrier_to_nonradiative_capture_eV": 5.56, "emission_peak_if_radiative_eV": 4.18, "emission_width_at_300_K_eV": 0.61}}, "structure": {"origin_choice": 2, "cell": {"a": 7.027, "c": 6.264}, "sites": [["Ho", "4a", 0, 0.75, 0.125], ["As", "4b", 0, 0.25, 0.375], ["O", "16h", 0, 0.068, 0.1995]], "relaxed_in": "r²SCAN", "starting_structure": "a calculated one from the Materials Project"}, "ground_state": {"method": "r²SCAN", "program": "our DFT code", "energy_above_hull_meV_per_atom": 0, "magnetic_order_without_4f_moments": "none"}, "notes_on_the_results": {"notes": ["The formation energies and levels are from single points in our DFT code with r²SCAN, at the same k-point, on the structures that VASP relaxed: the perfect cell's and the defect's at charges of +2, +1 and 0. The elements' energies are our DFT code's too, as the chemical potentials are. The structures, the spins, the orbitals that decide which states count and the relaxation that follows a capture are VASP's. So are r²SCAN's own gap and band edges above, and the energy by which the perfect crystal traps a carrier, which therefore compares only roughly with the energies here. Our DFT code holds the 4f electrons of Ho in the core too, with an f projector that was set by agreement with VASP.", "At a charge of +2, it has 7 O at 1.91 to 2.48 Å, where Ho had 8 O at 2.28 to 2.40 Å (of which 1 O is now 2.81 Å away), and lies 0.3 Å off the site. At a charge of +1, with one unpaired electron and 55% of the atoms' spin on one As and three O, it has 7 O at 2.00 to 2.59 Å, where Ho had 8 O at 2.28 to 2.40 Å (of which 1 O is now 2.78 Å away), and lies 0.3 Å off the site. At a charge of 0, it has 7 O at 2.05 to 2.57 Å, where Ho had 8 O at 2.28 to 2.40 Å (of which 1 O is now 2.78 Å away), and lies 0.3 Å off the site.", "At a charge of +1 the defect can capture an electron from the conduction-band bottom, which frees 4.96 eV. The atoms then move, by 2.0 amu^½ Å in mass-weighted distance, and give 0.78 eV to phonons, so the emission peaks at 4.18 eV. Of that relaxation, 0.35 eV is the correction for the cell's size, mostly for the ions' polarisation beyond it. The motion and its forces are only those within the cell. By the forces that set off that motion, the phonons' mean energy is 76 meV, and so the Huang–Rhys factor is 10. That makes the band 0.57 eV wide at half its height in the cold, and 0.61 eV at 300 K. The two states' parabolas cross 5.6 eV up, which is the classical barrier to capture without light. Any error in HSE06's gap passes into these energies. Stiff modes rule the phonons' mean energy, so the Huang–Rhys factor is a lower bound. The electron is taken from its band's edge, though by this method it first traps itself in this crystal, by 0.77 eV, which would lower the zero-phonon line by as much. In our tests in GaN, this method's emission peaks were 0.15 to 0.9 eV too low.", "No run was made at a negative charge, since the search stops where PBEsol shows no level of the defect's own for more electrons, so such a state isn't ruled out.", "O₂ is taken as no richer than at 1000 K and 1 bar, and all else is at 0 K. With the Fermi level less than 0.15 eV above the valence-band top its energy is below zero, so it would form until it had pushed the Fermi level back.", "The level (+2/+1) lies inside r²SCAN's own valence band, and would leave the gap if it moved with that edge to HSE06's. By this method, the last hole at a charge of +2 is bound hardly more deeply, if at all, than one that traps itself in the perfect crystal, which gains 0.62 eV with its self-interaction avoided. So it may belong or pass to the host, and that charge may not be stable. Only the nearest neighbours are listed, so longer bonds may be left out. HSE06 often makes so wide a gap too narrow, by a few tenths of an eV or, in the widest, by over 2 eV, so levels may lie further from one edge or both than is given, and one just inside the true gap may be missed. The edges' error also passes into the formation energies of charged states, and of those with a shallow or localised carrier.", "The remaining notes are on the crystal's structure and ground state.", "Only estimates put some other structures of this formula higher, so one may still be lower. They rest partly on a stored DFT result in our DFT code's r²SCAN+rVV10, shifted by a fit to the scale of our DFT code's r²SCAN, and partly on a structure that a learned potential relaxed, and DFT didn't."]}, "run_times": {"this_property": ["Our DFT code, r²SCAN single point (12 atoms, 4×4×4 k-mesh): 6 s on 4 vCPUs (AMD EPYC).", "Our DFT code, HSE06 single point with band energies (12 atoms, 32 k-points, bands at 2 k-points): 26 s on 16 vCPUs (AMD EPYC).", "Our DFT code, r²SCAN single point with band energies (12 atoms, 5×5×5 k-mesh, bands at 4 k-points): 6 s on 4 vCPUs (AMD EPYC).", "Our DFT code, r²SCAN DFPT Γ-point phonons, permittivity and Born charges with their ground state (12 atoms, 4×4×4 k-mesh, 4×4×4 k-mesh for the field's response in a reduced basis, 8×8×8 k-mesh for the sum of the electric susceptibility): 3.0 min on 16 vCPUs (AMD EPYC).", "pydefect, finite-size charge corrections, 10 runs: 2 to 3 s each on 4 vCPUs (AMD EPYC), summing to 23 s.", "Our DFT code, r²SCAN single point, 4 runs (72 atoms, 1 k-point): from 15 s to 27 s (spin-polarised, charged cell) on 16 vCPUs (Intel Xeon), summing to 73 s.", "Its runs, timed or not, include those on the perfect crystal, and any on an element, but not those behind its hull of competing phases."]}}